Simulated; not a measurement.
{"formula": "Ba4SrU3O12", "space_group": "C2", "property": "band gap", "method": {"name": "HSE06, without phonons or spin–orbit coupling", "program": "dft", "known_error": "We have no test on such magnets, and in our tests on four magnetic dioxides of actinides HSE06 missed the measured gap by 0.3 eV on average."}, "notes": ["The least direct gap is taken within one spin.", "Spin–orbit coupling, which is left out, splits a partly filled f shell, and may change this gap markedly.", "Coordinates of k are in the reciprocal axes of the conventional cell.", "The remaining notes are on the crystal's structure and ground state.", "The ground state's moments on uranium are the spins alone, without the orbital moments that spin–orbit coupling brings. The real moments on uranium, and their order, may be quite different, or they may vanish.", "r²SCAN+U can choose the wrong magnetic order, or give one to a crystal that really has none.", "With a U, an order of the f orbitals can distort a crystal far more than it really does."], "caution": "The crystal's structure or ground state is in some doubt; see the notes after the results.", "values": {"band_gap_eV": 1.93, "gap_type": "indirect", "valence_top_at": "zone-boundary point k = (0, 0, 0.5)", "conduction_bottom_at": "zone-boundary point k = (0, 1, 0.5)", "least_direct_gap_eV": 1.97, "least_direct_gap_at": "zone-boundary point k = (0, 1, 0.5)", "band_gap_with_spin_orbit_eV": null, "sizes_of_the_largest_moments_within_atomic_spheres_μB": {"U": 1.56}}, "structure": {"cell": {"a": 8.794, "b": 12.624, "c": 7.665, "beta": 124.94}, "sites": [["Ba", "2a", 0, 0, 0], ["Ba", "2a", 0, 0.4988, 0], ["Ba", "4c", 0.2463, 0.2377, 0.4882], ["Sr", "2b", 0, 0.4958, 0.5], ["U", "2b", 0, 0.9995, 0.5], ["U", "4c", 0.249, 0.7501, 0.9998], ["O", "2a", 0, 0.2105, 0], ["O", "2a", 0, 0.7895, 0], ["O", "4c", 0.0896, 0.3618, 0.7701], ["O", "4c", 0.0935, 0.638, 0.7662], ["O", "4c", 0.1717, 0.1311, 0.7554], ["O", "4c", 0.1739, 0.8697, 0.7569], ["O", "4c", 0.1932, 0.0145, 0.4217]], "relaxed_in": "r²SCAN+U (U = 1 eV on uranium)", "starting_structure": "a calculated one from the Alexandria database"}, "ground_state": {"method": "r²SCAN+U", "program": "dft", "energy_above_hull_meV_per_atom": 0, "band_gap_eV": 0.83, "band_gap_with_spin_orbit_eV": 0.58, "magnetic_order": "ferromagnetic", "kind_of_order_is_decided_in_this_method": false}, "notes_on_the_results": {"notes": ["Both edges belong to the majority spin.", "HSE06 with spin–orbit coupling isn't set up here for magnets. The change that the coupling makes in r²SCAN+U would leave a gap of 1.68 eV, but what it does to this partly filled shell there needn't hold in HSE06.", "The remaining notes are on the crystal's structure and ground state.", "The crystal's relaxation began in space group Im-3m with 20 atoms in the primitive cell, and didn't keep that symmetry.", "The magnetic order is undecided, since the lowest states are too close to rank with confidence.", "The gap depends on the order: in r²SCAN+U and on the same k-points, another state, with opposed spins and no net moment, has a gap that is 0.24 eV wider."]}, "run_times": {"this_property": ["HSE06 single point with band energies, 2 runs (20 atoms, 3×3×3 k-mesh, bands at 5 k-points, spin-polarised): 11 to 13 min each on 16 vCPUs (Intel Xeon).", "PBEsol+U single point, 2 runs (20 atoms, 8 k-points, spin-polarised): 47 s to 2.3 min each on 4 vCPUs (Intel Xeon).", "PBEsol+U search for the lowest filling of the orbitals (20 atoms, 8 k-points, spin-polarised, light settings): 9.6 min on 4 vCPUs (Intel Xeon).", "Together these used 7.3 vCPU-hours."]}}